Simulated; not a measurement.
{"formula": "Sc8AuGa2", "space_group": "C2/m", "property": "plasma frequency and Fermi velocity", "method": {"name": "r²SCAN", "program": "The DFT code and BoltzTraP2 26.3.1", "known_error": "In our tests on 28 metals, its plasma frequencies missed the measured ones by 13% in the median and were mostly too high, most of all in the magnets Fe and FeSn, at 1.7 and 2.6 times the measured."}, "notes": ["BoltzTraP2 interpolated the bands from 910 irreducible k-points. The sums over the Fermi surface are at 300 K, without spin–orbit coupling. The plasma frequency is Drude's, unscreened. All electrons are taken to have one mean free path λ, which isn't calculated. Correlations that make electrons heavier are left out.", "These are the figures of the magnetic order that is given, and can change much with that order."], "caution": "The crystal's structure or ground state is in some doubt; see the notes after the results.", "structure": {"cell": {"a": 17.231, "b": 4.607, "c": 6.292, "beta": 104.27}, "sites": [["Sc", "4i", 0.0933, 0, 0.4681], ["Sc", "4i", 0.16, 0, 0.9784], ["Sc", "4i", 0.2893, 0, 0.6822], ["Sc", "4i", 0.4762, 0, 0.2305], ["Au", "2a", 0, 0, 0], ["Ga", "4i", 0.3161, 0, 0.2613]], "relaxed_in": "r²SCAN", "starting_structure": "a calculated one from the Alexandria database"}, "values": {"plasma_frequency_eV": 1.2, "rms_fermi_velocity_1e5_m_per_s": 1.38, "resistivity_times_mean_free_path_1e-16_ohm_m2": 53.0, "lowest_plasma_frequency_eV": 0.99, "highest_plasma_frequency_eV": 1.48, "resistivity_times_mean_free_path_along_best_axis_1e-16_ohm_m2": 35.6, "resistivity_times_mean_free_path_along_worst_axis_1e-16_ohm_m2": 72.6}, "ground_state": {"method": "r²SCAN", "program": "dft", "energy_above_hull_meV_per_atom": 96, "magnetic_order": "antiferromagnetic"}, "notes_on_the_results": {"notes": ["The plasma frequency is 1.48 eV at 6° from c, 1.06 at 6° from the normal to the bc plane and 0.99 along b, with a root mean square of 1.20. On their own k-mesh, these sums have 0.63 states per eV and atom at the Fermi level.", "The resistivity times λ is 35.6 × 10⁻¹⁶ Ω m² at 7° from the normal to the ab plane, 67.7 at 7° from a and 72.6 along b, with a harmonic mean of 53.0.", "The remaining notes are on the crystal's structure and ground state.", "DFT often gives a metal weak moments that the real one lacks, so this one's may not be real."]}, "run_times": {"this_property": ["r²SCAN single point with band energies, 8 runs (22 atoms, 192 k-points, spin-polarised): from 2.0 min (bands at 52 k-points) to 5.6 min (bands at 315 k-points) on 16 vCPUs (AMD EPYC), summing to 30 min.", "BoltzTraP2, band interpolation and Boltzmann transport, 4 runs (22 atoms): from 4 s (30 bands, 52 irreducible k-points) to 10 s (30 bands, 910 irreducible k-points) on 4 vCPUs (AMD EPYC), summing to 24 s.", "Together these used 8.0 vCPU-hours."]}}